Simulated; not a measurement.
{"formula": "Cd2OSe", "space_group": "Pnma", "property": "plasma frequency and Fermi velocity", "method": {"name": "r²SCAN", "program": "The DFT code and BoltzTraP2 26.3.1", "known_error": "In our tests on 28 metals, its plasma frequencies missed the measured ones by 13% in the median and were mostly too high, most of all in the magnets Fe and FeSn, at 1.7 and 2.6 times the measured."}, "caution": "Some of these results are doubtful; see the notes after them.", "values": {"plasma_frequency_eV": null, "rms_fermi_velocity_1e5_m_per_s": null, "resistivity_times_mean_free_path_1e-16_ohm_m2": null}, "structure": {"cell": {"a": 6.108, "b": 3.805, "c": 13.996}, "sites": [["Cd", "4c", 0.1328, 0.25, 0.1899], ["Cd", "4c", 0.2915, 0.25, 0.9127], ["O", "4c", 0.2764, 0.25, 0.3299], ["Se", "4c", 0.2359, 0.25, 0.5706]], "relaxed_in": "r²SCAN", "starting_structure": "a calculated one from the Open Quantum Materials Database"}, "ground_state": {"method": "r²SCAN", "program": "dft", "energy_above_hull_meV_per_atom": 115, "magnetic_order": "none"}, "notes_on_the_results": {"notes": ["BoltzTraP2 interpolated the bands from 2000 irreducible k-points. The sums over the Fermi surface are at 300 K, without spin–orbit coupling. The plasma frequency is Drude's, unscreened. All electrons are taken to have one mean free path λ, which isn't calculated. Correlations that make electrons heavier are left out. The figures below failed a check, so they are only a guide, and aren't given as values.", "The plasma frequency is 0.33 eV along b, 0.21 along a and 0.19 along c, with a root mean square of 0.25. The root-mean-square velocity is 3.61 × 10⁵ m/s. On their own k-mesh, these sums have 0.004 states per eV and atom at the Fermi level.", "The resistivity times λ is 1900 × 10⁻¹⁶ Ω m² along b, 6700 along a and 7400 along c, with a harmonic mean of 3700. A product of over 999 isn't given as a value, since it is only rough, and the k-mesh's noise can make it far too low.", "With under 0.02 states per eV and atom at the Fermi level the sums are unsure, since the k-meshes may miss or misjudge such small pockets of carriers. The valence and conduction bands overlap by next to nothing, if at all, so the number of carriers depends strongly on the temperature.", "A plasma frequency under 0.2 eV may be mostly the k-mesh's noise.", "The remaining notes are on the crystal's structure and ground state.", "Another structure of this formula, one from Alexandria in space group I-42d, lies 31 meV per atom below the crystal.", "The ground state's bands, in r²SCAN, touch or overlap only slightly, and that functional can close a real gap."]}, "run_times": {"this_property": ["r²SCAN single point with band energies, 10 runs (16 atoms, 140 k-points): from 16 s (bands at 56 k-points) to 69 s (bands at 1,000 k-points) on 16 vCPUs (AMD EPYC), summing to 6.4 min.", "BoltzTraP2, band interpolation and Boltzmann transport, 5 runs (16 atoms, 5 bands): from 3 s (56 irreducible k-points) to 18 s (2,000 irreducible k-points) on 4 vCPUs (Intel Xeon), summing to 32 s.", "Together these used 1.7 vCPU-hours."]}}